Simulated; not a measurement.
{"formula": "Fe3P", "space_group": "I-4", "property": "relaxed structure and ground state", "method": {"name": "PBE+D3", "program": "dft", "in_general": "The crystal is relaxed with density functional theory in a plane-wave PAW code, using PBE+D3, with spin. That is PBE, a GGA functional, with the D3(BJ) correction for dispersion forces. DFT starts from a learned potential's guess (PET-MAD or PET-OMat) where that lies near the starting structure, and from the starting structure too where the guess goes far. A few collinear magnetic orders are tried wherever a moment survives, and the relaxation keeps the starting symmetry unless such an order lowers it. All this is at 0 K, for perfectly ordered crystals, without zero-point energy, spin–orbit coupling or a Hubbard U."}, "structure": {"cell": {"a": 8.937, "c": 4.328}, "sites": [["Fe", "8g", 0.0305, 0.1379, 0.2387], ["Fe", "8g", 0.0783, 0.606, 0.0171], ["Fe", "8g", 0.1716, 0.7203, 0.4927], ["P", "8g", 0.044, 0.2094, 0.7426]], "relaxed_in": "PBE+D3", "starting_structure": "a calculated one from the Materials Project", "before_relaxation": {"space_group": "I-4", "cell": {"a": 9.099, "c": 4.389}, "sites": [["Fe", "8g", 0.0269, 0.1384, 0.2481], ["Fe", "8g", 0.0817, 0.6032, 0.0112], ["Fe", "8g", 0.1709, 0.717, 0.4893], ["P", "8g", 0.0425, 0.2062, 0.7467]]}}, "values": {"volume_Å3_per_atom": 10.8, "density_g_per_cm3": 7.63, "formation_energy_eV_per_atom": -0.431, "band_gap_eV": 0.0, "magnetic_order": "ferromagnetic", "net_spin_moment_μB_per_formula_unit": 5.37, "largest_atomic_spin_moment_μB": 2.12}, "notes_on_the_results": {"notes": ["Relaxed Fe₃P: space group I-4, 16 atoms in the primitive cell, 10.80 Å³ per atom, 7.63 g/cm³", "Neighbours: Fe1 has 4 P (1 at 2.24, 2 at 2.28 and 1 at 2.30 Å) and 10 Fe at 2.46 to 2.88 Å. Fe2 has 2 P at 2.27 and 2.31 Å and 12 Fe at 2.36 to 2.85 Å. Fe3 has 3 P (1 at 2.22, 1 at 2.30 and 1 at 2.36 Å) and 10 Fe at 2.44 to 2.79 Å. P has 9 Fe at 2.22 to 2.36 Å.", "Formation energy: −0.431 eV per atom, from ferromagnetic bcc Fe (space group Im-3m) and black P (space group Cmce; measured enthalpies usually start from red P or else from white P, which lies higher).", "Magnetism: ferromagnetic, with a net moment of 5.37 μB per formula unit (μ₀M = 1.449 T). The moments within atomic spheres, whose radii are about 0.4 of each atom's shortest bond and so grow with it, are Fe1 1.45, Fe2 2.12, Fe3 1.88, P −0.07 μB.", "This is the lowest state found from 23 collinear starts. On the structure relaxed from parallel spins, rougher runs with fewer k-points give the states these energies in meV per Fe, by the share of pairs that are opposed: parallel, 0; none of Fe2–Fe3 at 2.44 Å, none of Fe1–Fe3 at 2.46 Å, all at 2.53 Å and none at 2.60 Å, +44; all of Fe2–Fe3 at 2.44 Å, none of Fe1–Fe3 at 2.46 Å, none at 2.53 Å and none at 2.60 Å, +69. With each relaxed and with the full k-points, the best other state lies 37 meV per Fe higher. The list leaves out further states, from +81 up.", "Band gap (PBE+D3): none, so it is a metal. The density of states at the Fermi level, averaged over about 0.1 eV, is 0.77 per eV per atom. Its spin polarisation is 21%, in favour of the minority spin."]}, "run_times": {"this_calculation": ["PBE+D3 single point, 8 runs (16 atoms): from 13 s (180 k-points, light settings) to 47 s (160 k-points, spin-polarised, light settings) on 4 vCPUs (AMD EPYC), summing to 4.0 min.", "PBE+D3 single point, 12 runs (spin-polarised): from 10 s (16 atoms, 180 k-points, light settings) to 92 s (32 atoms, 252 k-points) on 16 vCPUs, summing to 5.3 min.", "PBE+D3 relaxation, 3 runs (spin-polarised): from 34 s (16 atoms, 320 k-points, 5 steps) to 1.9 min (32 atoms, 108 k-points, 7 steps) on 16 vCPUs (Intel Xeon), summing to 3.3 min.", "PBE+D3 single point, 6 runs (spin-polarised, light settings): from 71 s (16 atoms, 180 k-points) to 9.2 min (32 atoms, 90 k-points) on 16 vCPUs, summing to 26 min.", "PBE+D3 single point, with its SCF unconverged (16 atoms, 160 k-points, spin-polarised, light settings): 5.0 min on 4 vCPUs (AMD EPYC).", "PBE+D3 single point with band energies (16 atoms, 648 k-points, bands at 193 k-points, spin-polarised): 2.1 min on 16 vCPUs (Intel Xeon).", "s-dftd3, D3 dispersion energies at several volumes (16 atoms): 2 s on 4 vCPUs (AMD EPYC).", "Together these used 10 vCPU-hours."]}}